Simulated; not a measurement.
{"formula": "KInSn2Br6", "space_group": "C2/c", "property": "Bader charges", "method": {"name": "r²SCAN+rVV10, with Bader's analysis of the density", "program": "our DFT code", "known_error": "In our tests on over 100 crystals, our DFT code's and VASP's mean charges of an element differed by 0.01 e in the median, and by about 0.3 e at most, in perchlorates, where our DFT code's match a calculation with all the electrons."}, "notes": ["Sites are numbered by element in the order of the structure's list, and are given only where an element's atoms differ by 0.05 e or more.", "A Bader charge is not an oxidation state: in a salt it's usually smaller, and in an alloy it also counts how the atoms share the space.", "Our own script averages the atoms' charges, and gives any maximum of the density on a bond between two like atoms of a non-metal or metalloid to those atoms.", "The values leave out spin–orbit coupling.", "The remaining notes are on the crystal's structure and ground state.", "The gap of a halide in r²SCAN+rVV10 is typically 25 to 35% too narrow, by our tests."], "caution": "The crystal's structure or ground state is in some doubt; see the notes after the results.", "values": {"mean_charges_e": {"K": 0.85, "In": 0.75, "Sn": 1.17, "Br": -0.66}, "charges_of_unlike_sites_e": {"Br1": -0.64, "Br2": -0.64, "Br3": -0.69}, "mean_basin_volumes_Å3": {"K": 21.8, "In": 30.5, "Sn": 24.8, "Br": 37.7}}, "structure": {"cell": {"a": 16.831, "b": 10.92, "c": 7.968, "beta": 115.77}, "sites": [["K", "4e", 0, 0.1397, 0.25], ["In", "4e", 0, 0.6815, 0.25], ["Sn", "8f", 0.2403, 0.4472, 0.6045], ["Br", "8f", 0.1073, 0.4459, 0.1941], ["Br", "8f", 0.1704, 0.2257, 0.6215], ["Br", "8f", 0.1182, 0.1022, 0.0276]], "relaxed_in": "r²SCAN+rVV10", "starting_structure": "a calculated one from the Alexandria database"}, "ground_state": {"method": "r²SCAN+rVV10", "program": "our DFT code", "energy_above_hull_meV_per_atom": 53, "magnetic_order": "none"}, "notes_on_the_results": {"notes": ["The remaining notes are on the crystal's structure and ground state.", "The crystal's relaxation moved far from the starting structure."]}, "run_times": {"this_property": ["Our DFT code, r²SCAN+rVV10 single point with Bader charges (20 atoms, 72 k-points): 19 s on 16 vCPUs (Intel Xeon)."]}}